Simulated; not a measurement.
{"formula": "Ca2Ag3Ga4Sn", "space_group": "P-4m2", "property": "Bader charges", "method": {"name": "r²SCAN, with Bader's analysis of the density", "program": "our DFT code", "known_error": "In our tests on over 100 crystals, our DFT code's and VASP's mean charges of an element differed by 0.01 e in the median, and by about 0.3 e at most, in perchlorates, where our DFT code's match a calculation with all the electrons."}, "notes": ["Sites are numbered by element in the order of the structure's list, and are given only where an element's atoms differ by 0.05 e or more.", "A Bader charge is not an oxidation state: in a salt it's usually smaller, and in an alloy it also counts how the atoms share the space.", "Our own script averages the atoms' charges, and gives any maximum of the density on a bond between two like atoms of a non-metal or metalloid to those atoms.", "Electrons between the atoms, as in an electride, count as an atom's unless the density has a maximum there.", "The values leave out spin–orbit coupling.", "The remaining notes are on the crystal's structure and ground state.", "r²SCAN puts grey tin, the reference for Sn, about 0.1 eV per atom too far below white tin, the metal (against the real difference in Mehl et al., arXiv:2010.07168). So a metal's formation energy can be about 0.1 eV too high for each Sn atom, as our fit to measured intermetallics also finds, with a wide scatter. That changes its energy above the hull only where elemental Sn is a competing phase."], "structure": {"cell": {"a": 4.269, "c": 11.615}, "sites": [["Ca", "2g", 0, 0.5, 0.257], ["Ag", "1a", 0, 0, 0], ["Ag", "2g", 0, 0.5, 0.6351], ["Ga", "1c", 0.5, 0.5, 0.5], ["Ga", "1d", 0, 0, 0.5], ["Ga", "2g", 0, 0.5, 0.8517], ["Sn", "1b", 0.5, 0.5, 0]], "relaxed_in": "r²SCAN", "starting_structure": "a calculated one from the Alexandria database"}, "values": {"mean_charges_e": {"Ca": 1.43, "Ag": -0.7, "Ga": -0.15, "Sn": -0.17}, "charges_of_unlike_sites_e": {"Ag1": -0.45, "Ag2": -0.82, "Ga1": 0.01, "Ga2": 0.02, "Ga3": -0.31}, "mean_basin_volumes_Å3": {"Ca": 15.1, "Ag": 24.2, "Ga": 20.8, "Sn": 25.7}}, "ground_state": {"method": "r²SCAN", "program": "our DFT code", "energy_above_hull_meV_per_atom": 67, "magnetic_order": "none"}, "run_times": {"this_property": ["Our DFT code, r²SCAN single point with Bader charges (10 atoms, 384 k-points): 31 s on 4 vCPUs (AMD EPYC)."]}}